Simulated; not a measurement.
{"formula": "Li2OsBr6", "space_group": "P-31m", "property": "Bader charges", "method": {"name": "r²SCAN+rVV10, with Bader's analysis of the density", "program": "our DFT code", "known_error": "In our tests on over 100 crystals, our DFT code's and VASP's mean charges of an element differed by 0.01 e in the median, and by about 0.3 e at most, in perchlorates, where our DFT code's match a calculation with all the electrons."}, "notes": ["A Bader charge is not an oxidation state: in a salt it's usually smaller, and in an alloy it also counts how the atoms share the space.", "Our own script averages the atoms' charges, and gives any maximum of the density on a bond between two like atoms of a non-metal or metalloid to those atoms.", "The values leave out spin–orbit coupling.", "The remaining notes are on the crystal's structure and ground state.", "Without a U, the gap in r²SCAN+rVV10 of a compound with moments on an open d shell can be several times too narrow.", "The magnetic orders were compared without spin–orbit coupling, which is strong on Os, and can change which is lowest.", "r²SCAN+rVV10 can choose the wrong magnetic order, or give one to a crystal that really has none."], "caution": "The crystal's structure or ground state is in some doubt; see the notes after the results.", "structure": {"cell": {"a": 6.517, "c": 6.153}, "sites": [["Li", "2c", "1/3", "2/3", 0], ["Os", "1a", 0, 0, 0], ["Br", "6k", 0.312, 0, 0.2359]], "relaxed_in": "r²SCAN+rVV10", "starting_structure": "a calculated one, made by putting other elements into a structure from the Materials Project or the Crystallography Open Database and relaxing it with the learned potential PET-OMat"}, "values": {"mean_charges_e": {"Li": 0.9, "Os": 1.14, "Br": -0.49}, "mean_basin_volumes_Å3": {"Li": 3.7, "Os": 15.4, "Br": 33.8}}, "ground_state": {"method": "r²SCAN+rVV10", "program": "our DFT code", "energy_above_hull_meV_per_atom": 3, "magnetic_order": "antiferromagnetic"}, "notes_on_the_results": {"notes": ["The remaining notes are on the crystal's structure and ground state.", "In its magnetic order, a distortion strains the crystal by up to 0.5% and shifts atoms by up to 0.01 Å, which is averaged out in the structure that is given.", "By the formula's charges, its Os has four 5d electrons, and in an octahedron spin–orbit coupling usually leaves such an ion with no moment (J = 0). So the real crystal may well have no moments on Os, and no order of them. In our tests K₂OsBr₆ and Ba₂YIrO₆ kept their moments even with the coupling, though both are really non-magnetic (Warzanowski et al., doi:10.1103/PhysRevB.108.125120, 2023; and Hammerath et al., arXiv:1707.06027, 2017)."]}, "run_times": {"this_property": ["Our DFT code, r²SCAN+rVV10 single point with Bader charges (18 atoms, 96 k-points, spin-polarised): 94 s on 16 vCPUs (Intel Xeon)."]}}